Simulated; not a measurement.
{"defect": "a dangling bond on Si, backed by two Si and one O", "passivant": "OH", "place": "0.6 Å into the Si from interface 1, the upper (001) face of Si under SiO₂", "stack": "HfO₂/SiO₂ on Si(001)", "series": ["one dangling bond's passivants (at H102, a dangling bond on Si, backed by two Si and one O) in a stack of HfO₂/SiO₂ on Si(001), by the passivant", "OH on the dangling bonds in a stack of HfO₂/SiO₂ on Si(001)", "OH, at the dangling bond that H102 leaves in a stack of HfO₂/SiO₂ on Si(001), and in stacks of the same bonding, by the channel's share of Ge"], "model": "The clean cell has 289 atoms and is 10.9 × 10.9 Å in the plane. It repeats 16 Å of Si, 6 Å of amorphous SiO₂, 10 Å of amorphous HfO₂ and 6 Å of amorphous SiO₂, with no vacuum. The cell is a periodic stack of 16 Å of Si(001), at its own r²SCAN lattice in the plane, and 10 Å of amorphous HfO₂, of about 9.5 g/cm³, with 6 Å of amorphous SiO₂ between them on each side. The channel's two faces have 24 Si–O and 4 Si–H bonds, and 2 Si–Si between their own atoms. The film has just enough oxygen to close every shell. The learned potentials NEP89 and PET-MAD melted the film and cooled it over about 160 ps, with restraints that kept the faces' chosen bonds, the layers and a small dipole, and kept it from crystallising. It was chosen from several such quenches for a clean gap and a weak field in the channel, in r²SCAN. r²SCAN made and undid 24 defects in it, to let it settle, and relaxed its atoms and its period. A real interface has many local structures, and this is only one model.", "method": "Plane-wave PAW DFT in our DFT code, with waves that fade out about a cutoff of 510 eV and end at 561, the one k-point (¼, ¼, ¼) and 0.01 eV of Gaussian smearing. The meta-GGA r²SCAN and the screened hybrid HSE06 each relaxed all the atoms, at a fixed lattice. The learned potential PET-MAD, which knows no charge, relaxed 12 starts of the bare defect and 50 with the passivant, and proposed their forms. Rough neutral single points, and then the relaxed states' orbitals, suggested which charges could be stable with the Fermi level between about -1.6 and 2.7 eV on HSE06's scale below. No charge past ±4 was tried, nor past ±2 in a cell that differs from the clean one only by an O atom or an added H. r²SCAN relaxed the likeliest forms, and any that were built by rule, with the charge +1, 0 or −1 when bare and 0 with the passivant. In each charge that the passivated one held, it also relaxed any new form among the lowest two that another learned potential found from those forms and 32 or more distortions. For the passivated defect that search had two rounds, whose starts and forms are counted together, repeats included. The second had more and other distortions, and handed up to twice as many forms to r²SCAN. HSE06 relaxed the lowest of them, and further starts. Each charge's lowest state was then solved again with a free spin and a search for lower electronic states. A charge counts only if it stays at the defect, and its periodic images are removed by this study's own solution of Komsa and Pasquarello's model for layered dielectrics. The single points are only of the charges that HSE06 holds. So small a cell can't show a shallow level. A layer's band edges are calculated apart, in the same functional on a k-mesh, and lined up by the potential at its inner atoms. They are the bulk material's, and lack a thin layer's confinement, though a monolayer's are those of the lone sheet. A crystal's have r²SCAN's shift from spin–orbit coupling, which nothing else has, and a glass's lie in the tails of its bands. No energy has vibrations or temperature.", "known_errors": "Against 10 measured activation energies of H₂'s reaction with dangling bonds and of the H's loss, with zero-point terms, HSE06 was 0.35 eV off on average (16% of their size). That missed our marks, but beat predicting no change between like cases. The others' mean misses were: HISS 0.36 eV (17%), r²SCAN 0.39 eV (18%). At the Si and Ge of a channel, its barriers counted from H₂ in the gas were on average 0.33 eV too low (21%), and its energies to free an H atom 0.48 eV too high (18%). Some of the measured barriers count from H₂ dissolved in the oxide, which could move that first error by 0.1 eV (6%) either way. Those are all in Si, SiGe, SiC or SiO₂, and no other material's, passivant's or step's energy was checked. r²SCAN's anharmonic X–H stretches were on average 2.6% from 12 measured ones, some of them on free surfaces. That failed our check, as it did no better between like cases than predicting no change. Against 10 measured levels of dangling bonds at Si and SiC under SiO₂, HSE06 was 0.58 eV off on average (28% of the gap). That failed our check, as it did no better between like cases than predicting no change. On Si its +1/0 levels were on average 0.31 eV too low (28%), and its 0/−1 levels 0.13 eV too high (12%). On SiC those of a C adatom over a second-layer C, which may not be the measured centre, were 2.01 eV too high (62%). Against 46 measured levels of main-group defects in bulk crystals, placed in the middle of such stacks' channels, HSE06 gave a value for 43, and was 0.13 eV off on average (7% of the gap). That missed our marks, but beat predicting no change between like cases. Against 24 measured levels of transition metals placed likewise, HSE06 was 0.18 eV off on average (13% of the gap). That passed our check. Against 9 measured levels in insulators, which are less surely assigned, HSE06 gave a value for 7, and was 0.54 eV off on average (8% of the insulator's calculated gap), mostly too low. That missed our marks, but beat predicting no change between like cases. Against 36 measured valence offsets at insulators, HSE06 was 0.73 eV off on average (36% of their size), mostly too low. That missed our marks, but beat predicting no change between like cases. HSE06's isotropic hyperfine couplings were a median of 22% from 9 measured ones. That missed our marks, but beat predicting no change between like cases. This stack's HSE06 barrier for holes from Si into amorphous SiO₂, as a mean over its interfaces, is 0.61 eV (14%) under the median of 4 laboratories' measurements. This stack's HSE06 barrier for holes from amorphous HfO₂ into amorphous SiO₂, as a mean over its interfaces, is 0.54 eV (53%) under the median of 2 laboratories' measurements. This stack's HSE06 barrier for electrons from the valence edge of Si into amorphous SiO₂, as a mean over its interfaces, is 0.63 eV (15%) under the median of 2 laboratories' measurements. A 4×4 k-mesh moved r²SCAN's formation energies of seven defects by up to 0.03 eV (about 1%) in a stack on Si that is 12 Å wide, and a Si vacancy's by 0.18 eV (about 5%) in one of 11 Å. The search for forms had one round unless the method says two, and it can miss a lower one, above all in a glass. After one round, a harder search put some charge over 0.1 eV lower in r²SCAN in 18 of 70 random defects, by 0.55 eV on average (19% of those formation energies) and up to 1.3. After two, a third round did so in 8 of 50 others, by 0.47 eV on average (23% of those formation energies) and up to 1.0. A state with fewer than two unpaired electrons had our DFT code's light search for lower electronic states, and its standard one lowered none of 180 such states. In 139 defects, VASP's r²SCAN levels on the same structures differed by 0.02 eV on average (0.8% of the first layer's HSE06 gap). In 73 cases drawn at random, a wider search from another seed found a passivated form over 0.1 eV lower in r²SCAN for 21, by up to 3.44 eV (74% of its binding energy). In 69 cases, VASP's r²SCAN binding energy on the same structures differed by 0.03 eV on average (0.5%).", "notes": ["The stack was built round an H atom at this site, so a larger passivant may have less room than one that was there as the insulator grew.", "In each charge the search preferred forms in which the passivant stays as a cap on that atom. One with other bonds can be lower.", "Bare: At a level outside the gap of Si, one of the two charges would in time give its carrier to those bands. It stays at the defect here, since this thin cell's gap is wider or its own atoms hold it.", "With the passivant: No other charge was run, as no form had an orbital at the defect that could take one in that range. This cell can't show a shallow level.", "With the passivant: The defect may have further levels in its own layer's wider gap, since a charge whose orbital lies in the bands of Si can't be kept on it here."], "conventions": "Edges, levels and orbitals count from each functional's own valence edge of Si, where that layer comes nearest to the bare defect. A built-in field makes that edge vary with depth, which moves any energy that changes the charge. A binding energy is what it takes to remove the passivant, and a reaction energy is negative where passivation gives energy off. An energy at an edge or at mid-gap has the Fermi level there in Si, and each defect in its lowest held charge. Atoms keep their numbers in the clean stack, added ones follow those, and z runs across the layers. Each near atom is at its periodic image nearest the defect, so a bond may cross the cell's edge. An IAO charge is an atom's charge in our DFT code's intrinsic atomic orbitals.", "band_edges_eV": {"HSE06": {"Si": {"valence": 0.0, "conduction": 1.13}, "amorphous SiO₂": {"valence": -3.96, "conduction": 3.52}, "amorphous HfO₂": {"valence": -3.2, "conduction": 2.36}}, "HISS": {"Si": {"valence": 0.0, "conduction": 1.41}, "amorphous SiO₂": {"valence": -4.45, "conduction": 4.1}, "amorphous HfO₂": {"valence": -3.63, "conduction": 2.73}}, "TASK": {"Si": {"valence": 0.0, "conduction": 1.0}, "amorphous SiO₂": {"valence": -3.73, "conduction": 4.77}, "amorphous HfO₂": {"valence": -2.93, "conduction": 2.39}}, "r²SCAN": {"Si": {"valence": 0.0, "conduction": 0.76}, "amorphous SiO₂": {"valence": -3.36, "conduction": 3.0}, "amorphous HfO₂": {"valence": -2.68, "conduction": 1.77}}, "G₀W₀ from HSE06, in the bulk crystal, on HSE06's scale, with no like correction to the defect's levels": {"known_error": "G₀W₀'s edges aren't shown to be better than the hybrids'. It has no vertex terms or vibrations, its gap of Si is 1.41 eV, or 26% over the 1.12 measured at room temperature, and a start from r²SCAN made seven crystals' gaps 6 to 15% narrower.", "Si": {"valence": -0.55, "conduction": 0.86}}}, "binding_energy_eV": {"against a free OH radical": {"with both in charge 0": {"HSE06": 4.82, "HISS": 4.93, "r²SCAN": 4.95}, "at the valence edge": {"HSE06": 4.42, "HISS": 4.43, "r²SCAN": 4.84}, "at mid-gap": {"HSE06": 4.82, "HISS": 4.93, "r²SCAN": 4.95}, "at the conduction edge": {"HSE06": 4.82, "HISS": 4.93, "r²SCAN": 4.95}}}, "reaction_energy_at_mid-gap_eV": {"exchanging atoms with O₂ molecules and H₂ molecules": {"HSE06": -4.43, "HISS": -4.7, "r²SCAN": -4.5}, "from H₂O, giving off 1/2 H₂": {"HSE06": -1.82, "HISS": -1.94, "r²SCAN": -2.02}}, "effect on the gap of Si": {"bare, it has a deep level in the gap; with the passivant, it is neutral across the gap": ["HSE06", "HISS", "r²SCAN"]}, "lowest_held_charges_as_the_Fermi_level_rises_through_that_gap": {"bare": {"HSE06": ["+1", "0"], "HISS": ["+1", "0"], "TASK": ["+1", "0"], "r²SCAN": ["+1", "0"]}, "passivated": {"HSE06": ["0"], "HISS": ["0"], "r²SCAN": ["0"]}}, "charge_transition_levels_eV": {"bare": {"+1/0": {"HSE06": 0.4, "HISS": 0.5, "TASK": 0.17, "r²SCAN": 0.11}, "0/−1": {"HSE06": 1.35, "HISS": 1.69, "TASK": 1.27, "r²SCAN": 1.07}}, "passivated": "No deep level was found."}, "agreement_of_the_functionals": {"spread_of_the_binding_energy_at_mid-gap": "0.13 eV, or 3% of HSE06's binding energy", "all_give_the_reaction_with_the_elements_one_sign": true, "all_give_one_effect_on_the_gap": true}, "bare_at_mid-gap_in_HSE06": [{"charge": "0", "net_spin_moment_mu_B": 1, "atoms": [{"atom": "Si91", "bonds_angstrom": {"O97": 1.659, "Si81": 2.315, "Si88": 2.324}, "bond_angles_degrees": [107.5, 107.9, 112.8], "iao_charge": 0.52, "iao_charge_in_the_clean_stack": 0.67}], "largest_move_of_a_host_atom_angstrom": {"within 5 Å": 0.06, "beyond": 0.03}, "hirshfeld_spins": {"Si91": 0.55}, "hyperfine_couplings_MHz": [{"atom": "Si91", "isotope": "Si-29", "isotropic": -464.3, "principal_values": [-597.8, -399.1, -396.1]}, {"atom": "Si81", "isotope": "Si-29", "isotropic": -28.8, "principal_values": [-41.5, -23.4, -21.6]}, {"atom": "Si88", "isotope": "Si-29", "isotropic": -28.7, "principal_values": [-41.3, -23.4, -21.5]}, {"atom": "O97", "isotope": "O-17", "isotropic": -25.5, "principal_values": [-38.6, -19.2, -18.5]}], "localised_orbitals": [{"eV": 0.03, "spin": "up", "filling": 1.0, "share_on_the_near_atoms": 0.78, "largest_shares": {"Si91": 0.4, "Si81": 0.08, "Si88": 0.08}}], "included_correction_for_periodic_images_eV": 0.0}], "passivated_in_HSE06": [{"charge": "0", "net_spin_moment_mu_B": 0, "atoms": [{"atom": "O290", "bonds_angstrom": {"H291": 0.958, "Si91": 1.637}, "bond_angles_degrees": [121.4], "iao_charge": -0.82}, {"atom": "H291", "bonds_angstrom": {"O290": 0.958}, "iao_charge": 0.39}, {"atom": "Si91", "bonds_angstrom": {"O290": 1.637, "O97": 1.663, "Si81": 2.3, "Si88": 2.326}, "bond_angles_degrees": [99.2, 106.2, 107.9, 110.7, 115.5, 117.7], "iao_charge": 1.06, "iao_charge_in_the_clean_stack": 0.67}], "new_bonds_angstrom": {"Si91–O290": 1.64, "O290–H291": 0.96}, "largest_move_of_a_host_atom_angstrom": {"within 5 Å": 0.08, "beyond": 0.02}, "included_correction_for_periodic_images_eV": 0.0, "near_atoms_angstrom": {"O290": [0.46, 0.05, 0.09], "H291": [0.17, 0.58, 0.84], "Si91": [-0.63, -0.63, -0.93], "O97": [-1.72, -1.71, -0.28], "O129": [-1.54, 0.12, 2.06], "O272": [0.33, -1.86, 2.2], "Si88": [-1.89, 1.0, -2.01], "Si81": [0.82, -1.81, -2.27], "Si217": [-1.12, -1.32, 2.74], "O205": [-0.38, 2.41, 2.24], "Si175": [-1.83, 1.7, 2.27], "O101": [2.31, -2.51, 0.48], "O103": [1.79, 2.88, 0.76], "Si119": [1.85, -2.44, 2.02], "O107": [-2.72, 2.27, 1.03], "Si90": [1.9, -3.31, -0.87], "Si275": [0.56, 3.57, 1.6], "Si92": [2.56, 2.95, -0.72], "Si94": [-2.85, -2.82, -0.75], "Si80": [-3.27, -0.36, -3.37], "Si73": [-0.55, -3.19, -3.52]}}], "hydrogen's_vibrations_in_r²SCAN": {"charge": "0", "stretches_with_only_that_bond's_atoms_moving_per_cm": [{"bond": "O290–H291", "length_angstrom": 0.961, "with_H": {"harmonic": 3806, "anharmonic_fundamental": 3624}, "with_D": {"harmonic": 2771, "anharmonic_fundamental": 2674}}]}, "run_times": ["r²SCAN relaxation in our DFT code, 11 runs (288 to 290 atoms): 144 to 383 s each on 16 vCPUs (AMD EPYC).", "search of the defect's forms with the learned potential PET-MAD, 3 runs (288 to 290 atoms): 442 to 840 s each on 16 vCPUs (AMD EPYC).", "r²SCAN single point with a search for lower states in our DFT code, 2 runs (289 to 290 atoms): 184 to 192 s each on 32 vCPUs (AMD EPYC).", "r²SCAN rough single points on the proposed forms in our DFT code, 3 runs (288 to 290 atoms): 39 to 130 s each on 16 vCPUs (AMD EPYC).", "r²SCAN single point with a search for lower states in our DFT code, 3 runs (288 atoms): 22 to 35 s each on one H200.", "HSE06 relaxation in our DFT code, 2 runs (289 to 290 atoms): 350 to 481 s each on 32 vCPUs (AMD EPYC).", "HSE06 single point with a search for lower states in our DFT code (289 atoms): 74 s on one H100.", "HSE06 relaxation in our DFT code, 2 runs (288 atoms): 25 to 31 s each on one H200.", "HSE06 relaxation in our DFT code (288 atoms): 44 s on one H100.", "HSE06 single point with a search for lower states in our DFT code, 4 runs (288 to 290 atoms): 68 to 76 s each on one H200.", "HISS single point with a search for lower states in our DFT code, 5 runs (288 to 290 atoms): 100 to 114 s each on one H200.", "TASK single point with a search for lower states in our DFT code, 2 runs (288 atoms): 18 to 39 s each on one H200.", "TASK single point with a search for lower states in our DFT code (289 atoms): 215 s on 32 vCPUs (AMD EPYC).", "TASK single point with a search for lower states in our DFT code (288 atoms): 37 s on one H100.", "relaxations with a learned potential, and not DFT, 2 runs (290 atoms): 8 to 11 s each on one shared H100.", "r²SCAN relaxation in our DFT code (290 atoms): 17 s on one H100.", "r²SCAN displacements of hydrogen in our DFT code (290 atoms): 388 s on 16 vCPUs (AMD EPYC)."]}